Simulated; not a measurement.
{"formula": "K2CrBr4", "space_group": "P4/mmm", "property": "magnetocrystalline anisotropy and orbital moments", "method": {"name": "r²SCAN with spin–orbit coupling, in the projected form, by second variation", "program": "dft", "known_error": "Our tests hardly cover such a crystal, and so don't give its error. r²SCAN has no unique form for spins that can tilt. On 60 random magnets with small cells, in the DFT code but with older PAW data and coarser k-meshes, the spin–orbit part in its multicollinear form, which we trust less, differed from the projected form's by a median of 21%, and had the other sign for 6. In the projected form, second variation came within 10% of self-consistent runs for 56 of the 58 of those that had both."}, "notes": ["Spin–orbit coupling is added to the collinear state by second variation. In r²SCAN the spin moments within atomic spheres are Cr ±3.48 μB. This calculation leaves out the U, so its moments and gap differ from the ground state's. Without spin–orbit coupling, and on a rough k-mesh, the gap is about 2.5 eV.", "None of the insulators with first-row d³ or high-spin d⁵ ions that we set against measurement had a measured anisotropy over 0.3 meV per magnetic atom. Where the calculated one was larger, PBE and r²SCAN have differed by as much as a factor of two or three.", "The anisotropy is for 0 K, and includes the dipolar energy. We haven't tested the orbital moments against measurements.", "The remaining notes are on the crystal's structure and ground state.", "In our tests on five chlorides and bromides, the gap in r²SCAN with a U was up to 1.5 eV too narrow.", "r²SCAN+U+rVV10 can choose the wrong magnetic order, or give one to a crystal that really has none."], "caution": "Some of these results are doubtful; see the notes after them.", "values": {"anisotropy_constant_MJ_per_m3": 0.24, "anisotropy_energy_meV_per_magnetic_atom": 0.35, "easy_axis": "c", "direction_is_clear_of_the_known_error": null, "orbital_moments_μB": {"spins along c": {"Cr": 0.005, "Br": 0.003}, "spins along a": {"Cr": 0.003, "Br": 0.002}}}, "structure": {"cell": {"a": 7.514, "c": 4.151}, "sites": [["K", "2e", 0, 0.5, 0.5], ["Cr", "1a", 0, 0, 0], ["Br", "4j", 0.2361, 0.2361, 0]], "relaxed_in": "r²SCAN+U+rVV10 (U = 1 eV on Cr)", "starting_structure": "a calculated one, made by putting other elements into a structure from the Materials Project or the Crystallography Open Database and relaxing it with the learned potential PET-OMat"}, "ground_state": {"method": "r²SCAN+U+rVV10", "program": "dft", "energy_above_hull_meV_per_atom": 29, "magnetic_order": "antiferromagnetic"}, "notes_on_the_results": {"notes": ["In the calculated order, spins are opposed in all of the Cr–Cr pairs at 4.15 Å. The real crystal's pattern can be another.", "These values may be far off, even in sign, since it is an insulator whose Cr has 4 of one spin's d orbitals, and none of the other's, over 80% full.", "The easy axis comes out as c. Spins at right angles to it, along a, cost 0.348 meV per magnetic atom more, so K = 0.238 MJ/m³. In our tests on insulators semilocal functionals have missed by as much as this K, so which direction is easiest is in some doubt.", "In meV per magnetic atom, the energy along a less that along c is made of +0.379 from spin–orbit coupling in second variation and −0.032 from the dipolar fields between the atoms (without a sample's shape). Half the change in each element's spin–orbit energy is K +0.000, Cr +0.309, Br +0.068. That splits what two elements cause together equally between them, and would add up to the first part if second order were exact.", "Orbital moments are means over a site's atoms, projected on orthogonalised (Löwdin) atomic orbitals, in second variation, and positive where parallel to the atom's spin.", "The dipolar part is summed over the spin density of the run without spin–orbit coupling. It leaves out each atom's field on itself, taking an atom to be all the points that lie nearest to it. With touching spheres as the atoms, it would be −0.016 meV per magnetic atom, in place of −0.032.", "In its projected form, r²SCAN sees the spin density only along the direction that is being tested, so a tilt of the spins away from that direction has no exchange field.", "The finest k-mesh has 216 points, with a smearing of 0.05 eV. The directions are compared by their free energies at that smearing. The PAW data and the cutoff, of 528 eV, are the defaults of the DFT code."]}, "run_times": {"this_property": ["r²SCAN single point (14 atoms, 3×3×3 k-mesh, spin-polarised): 7 s on 4 vCPUs (Intel Xeon).", "NumPy and SciPy, dipolar sum over the spin density: 8 s on 4 vCPUs (Intel Xeon).", "r²SCAN single point with force-theorem magnetic anisotropy, continued from the converged state (14 atoms, 3×3×3 k-mesh, 6×6×6 k-mesh for the non-self-consistent bands, spin-polarised): 69 s on 4 vCPUs (Intel Xeon).", "Together these used 5.6 vCPU-minutes."]}}